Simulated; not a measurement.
{"formula": "In2UMoO8", "space_group": "Cmmm", "property": "refractive index and optical absorption", "method": {"name": "r²SCAN+U by independent particles, moved to HSE06's gap, without excitons, local fields, phonons or spin–orbit coupling", "program": "dft", "known_error": "We have no test on magnets, and in our tests on 54 other crystals with direct gaps over 1.2 eV, it missed the refractive index measured below the gap by 3% on average."}, "notes": ["In a magnet one shift for all transitions is crude, and those within an ion's own shell, which colour many such crystals, are missing. With uranium, spin–orbit coupling could lower the edge by anything from almost nothing to about 1.2 eV, and no value from this spectrum is corrected for that. If p, d or f levels of uranium form a band edge, spin–orbit coupling mixes them, which can brighten a weak or forbidden transition, though not one that parity forbids, and can shrink the spread between polarisations. r²SCAN+U misplaces the f levels of uranium, so the transitions from or to them are unreliable.", "Spin–orbit coupling, which is left out, may change the gap and this spectrum.", "The onsets share the error of HSE06's gap. In our one test on a magnet of a 4d or 5d metal HSE06's gap was about 2 eV wider than the measured one, and in 44 magnetic insulators of 3d metals it missed by 0.7 eV on average.", "The remaining notes are on the crystal's structure and ground state.", "The gap in r²SCAN+U may be too narrow, but a U on Mo or W can also open a gap in a crystal that is really a metal.", "r²SCAN+U can choose the wrong magnetic order, or give one to a crystal that really has none."], "caution": "Some of these results are doubtful; see the notes after them.", "values": {"refractive_index_at_long_wavelengths": 2.25, "electronic_permittivity": 5.05, "refractive_index_at_589_nm": 2.33, "refractive_index_at_589_nm_by_polarisation": {"along a": 2.41, "along b": 2.08, "along c": 2.47}, "birefringence_at_long_wavelengths": 0.291, "birefringence_at_589_nm": 0.39, "abbe_number": null, "onset_of_direct_absorption_at_1_per_μm_eV": 1.43, "onset_above_band_gap_eV": 0.2, "onset_of_direct_absorption_at_10_per_μm_eV": 3.56, "direct_absorption_at_589_nm_per_μm": 1.2, "efficiency_of_an_ideal_solar_cell_0.5_μm_thick_by_direct_absorption_percent": 14.9}, "structure": {"cell": {"a": 6.807, "b": 7.002, "c": 6.566}, "sites": [["In", "4k", 0, 0, 0.2594], ["U", "2b", 0.5, 0, 0], ["Mo", "2c", 0.5, 0, 0.5], ["O", "4g", 0.198, 0, 0], ["O", "4h", 0.2103, 0, 0.5], ["O", "8n", 0, 0.3127, 0.251]], "relaxed_in": "r²SCAN+U (U = 1 eV on uranium and 2.7 eV on Mo)", "starting_structure": "a calculated one from the Alexandria database"}, "ground_state": {"method": "r²SCAN+U", "program": "dft", "energy_above_hull_meV_per_atom": 57, "magnetic_order": "antiferromagnetic"}, "notes_on_the_results": {"notes": ["Every transition is moved up by 0.61 eV, which makes the least direct gap 1.28 eV, as in HSE06. The band gap in HSE06 is 1.23 eV, and without phonons nothing is absorbed between the two.", "The transition across r²SCAN+U's least direct gap is forbidden or nearly so: its Kane energy 2|p|²/m is under 0.01 eV. The first transition at that point whose mean Kane energy is 1 eV or more lies 2.52 eV higher.", "Some polarisation reaches 1 per μm at 1.39 eV, but from 1.52 to 1.86 eV none does, and only at 1.95 eV do they all. By axis, it is first reached at 1.43 eV along a, 1.87 eV along b and 1.39 eV along c. In between, the strongest absorption falls back to 0.39 per μm, at 1.74 eV.", "Up to 8 eV, the mean ε₂, smoothed by 0.1 eV, has 5 peaks, of which the lowest in energy and the most prominent are 0.20 at 1.5 eV, 3.5 at 3.7 eV, 4.6 at 6.6 eV and 4.9 at 7.6 eV.", "Light of 589 nm lies above the direct gap, so the index there is the real part of a complex one, which we haven't tested and which can change fast with the wavelength. The mean index rises by 0.0517 from 656 to 486 nm, for an Abbe number of 25.7, which doesn't count, since the crystal absorbs at or near those wavelengths.", "Sunlight (AM1.5G) offers 38.7 mA/cm² above the band gap of 1.23 eV, of which a film 500 nm thick on a mirror, with no reflection at its front, absorbs 17.8 by direct transitions. With only the radiative loss of a perfect absorber with that gap, a film's efficiency would be 14.9%.", "The order of its spins splits polarisations that the given structure makes alike, so the spread of the onsets is unsure, and the birefringence may owe something to that order.", "A weaker band lies below the main absorption, and the onset at 1 per μm may be either's.", "HSE06 can hold up moments and open a false gap in a compound of a 4d or 5d metal that is really a metal, as many ruthenates and molybdates are."]}, "run_times": {"this_property": ["HSE06 single point with band energies (24 atoms, 30 k-points, bands at 6 k-points, spin-polarised): 12 min on 16 vCPUs (Intel Xeon).", "r²SCAN+U single point with independent-particle optics, 2 runs (24 atoms, 128 k-points, spin-polarised): 64 s (1 k-point for the optics, 65 empty bands) and 27 min (103 empty bands, k·p interpolation between the k-points) on 16 vCPUs (Intel Xeon).", "Together these used 11 vCPU-hours."]}}